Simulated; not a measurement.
{"formula": "BaPt2S3", "space_group": "P4_12_12", "property": "dielectric response", "method": {"name": "r²SCAN perturbation theory, at 0 K", "program": "dft"}, "notes": ["In our tests on crystals that have gaps under 1.5 eV and no Pb or Bi, the electronic permittivity was up to 40% off.", "The indices and the reflectance, at normal incidence, hold well below the gap and above the vibrations, and the polarisability is by Clausius and Mossotti's relation. A single permittivity is a mean over directions, and the single index and the reflectance follow from the mean electronic permittivity. The principal indices are listed lowest first, and the birefringence is their spread.", "Tensors have x along a and y in the plane of a and b, and a Born tensor is that of the atom at its site's listed position, with a row for each direction of the field. An element's sites are numbered in the structure's order.", "The listed frequencies are harmonic, at Γ and transverse, with each degenerate set given once. Stability away from Γ wasn't calculated.", "The static permittivity is for a cell that keeps its shape, so it leaves out any part from a piezoelectric strain.", "The values leave out spin–orbit coupling.", "The remaining notes are on the crystal's structure and ground state.", "The gap in r²SCAN is typically 20 to 30% too narrow, by our tests."], "caution": "Some of these results are doubtful; see the notes after them.", "values": {"static_permittivity": 15.8, "electronic_permittivity": 7.66, "ionic_permittivity": 8.18, "refractive_index": 2.77, "principal_refractive_indices": [2.662, 2.662, 2.968], "birefringence": 0.307, "reflectance_below_the_gap": 0.22, "electronic_polarisability_Å3_per_formula_unit": 23.7, "static_permittivity_tensor": [[17.0, 0, 0], [0, 17.0, 0], [0, 0, 13.5]], "electronic_permittivity_tensor": [[7.08, 0, 0], [0, 7.08, 0], [0, 0, 8.81]], "born_charges_e": [{"site": "Ba", "mean": 2.98, "tensor": [[2.84, 0.12, -0.19], [0.12, 2.84, 0.19], [-0.04, 0.04, 3.25]]}, {"site": "Pt", "mean": -0.32, "tensor": [[0.91, -0.58, -0.17], [-0.28, -1.88, 0.3], [0.37, 0.31, 0]]}, {"site": "S1", "mean": 0.74, "tensor": [[1.0, 0.02, 0.07], [0.02, 1.0, -0.07], [0.15, -0.15, 0.24]]}, {"site": "S2", "mean": -1.54, "tensor": [[-1.2, 0.04, 0.23], [0.11, -1.67, 0.06], [0.22, 0.11, -1.75]]}], "infrared_active_frequencies_cm-1": [43, 49, 53, 73, 78, 80, 84, 92, 98, 107, 136, 167, 169, 183, 188, 312, 317, 322, 325, 331, 341, 371, 409, 410, 417, 427], "permittivity_that_each_adds": [3.76, 0.09, 1.37, 0.07, 0.11, 0.47, 1.05, 0.14, 0.0, 0.0, 0.38, 0.0, 0.14, 0.13, 0.03, 0.18, 0.0, 0.02, 0.01, 0.16, 0.04, 0.0, 0.0, 0.03, 0.0, 0.0], "other_optical_frequencies_cm-1": [28, 32, 36, 46, 60, 71, 83, 88, 96, 99, 115, 116, 120, 125, 168, 190, 320, 328, 328, 329, 334, 344, 355, 358, 412, 445], "highest_polar_longitudinal_frequency_cm-1": 427}, "structure": {"cell": {"a": 6.815, "c": 12.387}, "sites": [["Ba", "4a", 0.1768, 0.1768, 0], ["Pt", "8b", 0.0062, 0.25, 0.3749], ["S", "4a", 0.7444, 0.7444, 0], ["S", "8b", 0.165, 0.256, 0.7461]], "relaxed_in": "r²SCAN", "starting_structure": "a measured one from the Crystallography Open Database"}, "ground_state": {"method": "r²SCAN", "program": "dft", "energy_above_hull_meV_per_atom": 0, "magnetic_order": "none"}, "notes_on_the_results": {"notes": ["The k-mesh may be coarse for the vibrations. It wasn't refined further, since a small error in their forces would change the static permittivity by under 4%.", "Of the 8.18 that the ions add to the mean permittivity, 3.76 comes from the vibration at 43 cm⁻¹ (kinetic energy 79% Ba and 13% Pt), 1.37 from that at 53 cm⁻¹ (70% Ba and 20% S) and 1.05 from that at 84 cm⁻¹ (66% Ba and 32% Pt). The polar vibrations' mean frequency, weighted by what each adds and taken over inverse squares, is 54 cm⁻¹.", "The lowest optical vibration's kinetic energy is 87% Ba and 12% S, and the highest one's 100% S."], "on_the_method": {"known_error": "In our tests against measurements, in r²SCAN, electronic permittivities over 5, in transition metals' compounds, were typically 16% too high (12 crystals), and static ones under 20 in those compounds were 13% off (10, mostly measured at room temperature)."}}, "run_times": {"this_property": ["r²SCAN DFPT Γ-point phonons, permittivity and Born charges with their ground state (24 atoms, 36 k-points, further k-points of its own for the field's response): 3.7 min on 16 vCPUs (AMD EPYC)."]}}